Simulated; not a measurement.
{"formula": "SrAg7F12", "space_group": "Cm", "property": "band gap", "method": {"name": "HSE06, without phonons or spin–orbit coupling", "program": "dft", "known_error": "In our tests HSE06 left no gap in two magnets that are measured to have one of about 1 eV or more."}, "notes": ["The calculation keeps the crystal's symmetry, so it could miss a gap that needs orbitals or charges to order, or atoms to pair.", "The remaining notes are on the crystal's structure and ground state.", "Without a U, r²SCAN can turn an insulating oxide or halide with moments into a metal.", "r²SCAN can give a metal moments that are too large, or that the real one lacks, and can choose the wrong order."], "caution": "The crystal's structure or ground state is in some doubt; see the notes after the results.", "values": {"band_gap_eV": 0.0, "sizes_of_the_largest_moments_within_atomic_spheres_μB": {"Ag": 0.58, "F": 0.12}}, "structure": {"cell": {"a": 11.342, "b": 8.696, "c": 8.218, "beta": 131.95}, "sites": [["Ag", "2a", 0, 0, 0], ["Ag", "2a", 0.0107, 0, 0.4388], ["Ag", "2a", 0.4519, 0, 0.9593], ["Ag", "4b", 0.2536, 0.2503, 0.0053], ["Ag", "4b", 0.2614, 0.2579, 0.5104], ["Sr", "2a", 0.4834, 0, 0.4771], ["F", "2a", 0.206, 0, 0.3538], ["F", "2a", 0.244, 0, 0.0458], ["F", "2a", 0.7707, 0, 0.6652], ["F", "2a", 0.7948, 0, 0.0317], ["F", "4b", 0.0308, 0.3388, 0.2504], ["F", "4b", 0.1899, 0.1941, 0.6904], ["F", "4b", 0.3473, 0.2757, 0.3433], ["F", "4b", 0.4866, 0.1606, 0.7579]], "relaxed_in": "r²SCAN", "starting_structure": "a calculated one from the Alexandria database"}, "ground_state": {"method": "r²SCAN", "program": "dft", "energy_above_hull_meV_per_atom": 45, "band_gap_eV": 0.0, "magnetic_order": "antiferromagnetic", "kind_of_order_is_decided_in_this_method": false}, "notes_on_the_results": {"notes": ["The bands touch, cross or nearly do, so any gap is under 0.05 eV.", "The band edges aren't followed once the gap has closed, so how far the bands overlap or have crossed is unknown.", "The remaining notes are on the crystal's structure and ground state.", "The crystal's relaxation began in space group Im-3 with 20 atoms in the primitive cell, and didn't keep that symmetry.", "The magnetic order is undecided, since the lowest states are too close to rank with confidence.", "Against the structure on which the magnetic orders were first compared, the lowest one's relaxation strains the crystal by up to 5.4% and shifts atoms by up to 0.60 Å."]}, "run_times": {"this_property": ["HSE06 single point with band energies, 2 runs (40 atoms, 18 k-points, bands at 6 k-points, spin-polarised): 1.8 to 2.1 min each on 32 vCPUs (AMD EPYC).", "PBEsol+U single point, 2 runs (40 atoms, 4 k-points, spin-polarised): 15 to 18 s each on 4 vCPUs.", "PBEsol+U search for the lowest filling of the orbitals (40 atoms, 4 k-points, spin-polarised, light settings): 3.2 min on 4 vCPUs (Intel Xeon).", "Together these used 2.4 vCPU-hours."]}}